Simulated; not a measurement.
{"formula": "MgAl2O4", "space_group": "Fd-3m", "property": "a dopant's or impurity's charge states, levels and formation energy", "of": {"defect": "interstitial Cl"}, "series": ["Guests between the atoms in MgAl2O4 (Fd-3m)", "Cl between the atoms in different crystals"], "results": {"r²SCAN": {"method": {"name": "r²SCAN supercell at one k-point, searched from several starting structures in PBEsol, corrected for its size, and set against HSE06's band edges, with the energies of the states that are stable or nearly so from a larger supercell of 182 atoms", "program": "VASP 6.6.1 for the supercells and the alignment of the band edges, and our DFT code for the host's permittivities, gap in HSE06 and competing phases, with our own scripts for the search, the relaxations and the size correction", "known_error": "As it's run here, against 10 measured levels of interstitials (all in Si or Ge), this method was 0.08 eV off on average, or 7% of the gap (18% at worst), where guessing mid-gap is 27% off. Any that it didn't find in the gap (2) count as at its edge. That passed our mark. The tests of the method as it's run here weren't blind: the calculation, and our rules for which values count, were refined after results on those cases had been seen, though nothing was fitted to them. Formation energies were checked only for 8 interstitial 3d metals in Si, and were 0.43 eV (16%) from measured ones on average, and mostly too low.", "formation_energies": "They are VASP's, all lowered by 0.04 eV, which is our DFT code's difference from it on single points at a charge of 0, each with its own elements. That is because VASP's PAW files here are lighter."}, "values": {"host_band_gap_in_HSE06_eV": 7.18, "stable_charges": [3, 2, 1, 0, -1], "further_charges_may_be_stable": true, "transition_levels": [{"charges": "+3/+2", "above_valence_band_eV": 0.14, "below_conduction_band_eV": 7.04}, {"charges": "+2/+1", "above_valence_band_eV": 0.81, "below_conduction_band_eV": 6.37}, {"charges": "+1/0", "above_valence_band_eV": 3.49, "below_conduction_band_eV": 3.69}, {"charges": "0/-1", "above_valence_band_eV": 3.8, "below_conduction_band_eV": 3.38}], "formation_energy_with_fermi_level_at_valence_band_top_eV": {"+3": 3.08, "+2": 3.22, "+1": 4.03, "0": 7.52, "-1": 11.32}, "formation_energy_with_fermi_level_in_mid_gap_eV": 7.52, "growth_for_these_energies": {"favours_the_defect": "most", "chemical_potentials_from_elements_at_0_K_eV": {"Cl": -1.2}, "in_equilibrium_with": ["Cl₂ gas at 1000 K and 1 bar"]}, "unpaired_electrons": {"+3": null, "+2": 1, "+1": 0, "0": 1, "-1": 0}, "capture_of_a_carrier": {"charge_before": -1, "captures": "hole", "zero_phonon_line_eV": 3.8, "relaxation_energy_eV": 1.57, "mean_phonon_energy_meV": 61, "huang_rhys_factor": 25.7, "classical_barrier_to_nonradiative_capture_eV": 0.79, "emission_peak_if_radiative_eV": 2.23, "emission_width_at_300_K_eV": 0.8}}, "bader_charges": {"method": "Bader's partition of r²SCAN's density in our DFT code, on VASP's structures and spins, in units of e. They are usually much smaller than formal charges.", "by_the_cell's_charge": {"+3": {"guest": 0.55, "nearest_neighbours": [{"element": "O", "count": 2, "mean_charge": -1.31, "in_the_perfect_crystal": -1.73}]}, "+2": {"guest": 0.39, "nearest_neighbours": [{"element": "O", "count": 1, "mean_charge": -1.14, "in_the_perfect_crystal": -1.73}]}, "+1": {"guest": 0.11, "nearest_neighbours": [{"element": "O", "count": 1, "mean_charge": -1.22, "in_the_perfect_crystal": -1.73}]}, "0": {"guest": -0.91, "nearest_neighbours": [{"element": "Mg", "count": 1, "mean_charge": 1.75, "in_the_perfect_crystal": 1.75}, {"element": "Al", "count": 3, "mean_charge": 2.59, "in_the_perfect_crystal": 2.59}, {"element": "O", "count": 2, "mean_charge": -1.61, "in_the_perfect_crystal": -1.73}]}, "−1": {"guest": -0.92, "nearest_neighbours": [{"element": "Mg", "count": 1, "mean_charge": 1.75, "in_the_perfect_crystal": 1.75}, {"element": "Al", "count": 3, "mean_charge": 2.58, "in_the_perfect_crystal": 2.59}, {"element": "O", "count": 2, "mean_charge": -1.72, "in_the_perfect_crystal": -1.73}]}}}, "second_code": {"method": "Our DFT code repeated the stable states in r²SCAN as single points on VASP's structures and spins, with its own PAW files and its own energies of the elements. It then searched each for a lower electronic state, with the spin free and the atoms held. The structures, the band edges, any change in a larger supercell and any hydrogen-like estimate are taken from the first calculation, so those aren't checked.", "levels_above_valence_band": {"(+3/+2)": {"VASP_eV": 0.14, "dft_eV": 0.16, "difference_as_percent_of_the_gap": 0.2}, "(+2/+1)": {"VASP_eV": 0.81, "dft_eV": 0.8, "difference_as_percent_of_the_gap": -0.1}, "(+1/0)": {"VASP_eV": 3.49, "dft_eV": 3.46, "difference_as_percent_of_the_gap": -0.3}, "(0/−1)": {"VASP_eV": 3.8, "dft_eV": 3.78, "difference_as_percent_of_the_gap": -0.3}}, "formation_energy_from_the_elements_in_mid_gap": {"VASP_eV": 6.36, "dft_eV": 6.32, "difference_as_percent": -0.6}, "search_by_charge": {"+3": "It found no state more than 0.05 eV lower.", "+2": "It found no state more than 0.05 eV lower.", "+1": "It found no state more than 0.05 eV lower.", "0": "It found no state more than 0.05 eV lower.", "−1": "It found no state more than 0.05 eV lower."}}, "g0w0": {"method": "Our DFT code ran G₀W₀ from r²SCAN, without spin–orbit coupling, on the host's own cell, with a k-mesh of 3×3×3, and on the defect's closed shells, with the supercell's 84 sites and one k-point. A closed shell's quasiparticle gives the level with the atoms held, and our own code corrects that for the cell's size, taking its charge as a point. VASP's energy of the relaxation that follows is added where an electron leaves, and subtracted where one arrives. A level that takes several electrons at once is the mean of its steps. These levels weren't converged in the cell's size or checked against measurements, and a d or f level can depend strongly on the functional from which G₀W₀ starts.", "host's_gap_eV": 8.76, "levels": {"(+2/+1)": {"r²SCAN's_level_as_percent_of_HSE06's_gap": 11, "G₀W₀'s_level_above_its_valence_band_eV": 0.72, "as_percent_of_its_gap": 8, "steps": [{"from_charge": 1, "to_charge": 2, "G₀W₀'s_level_with_the_atoms_held_eV": 0.08, "r²SCAN's_relaxation_energy_in_the_first_supercell_eV": 0.61, "change_in_a_larger_supercell_eV": 0.04}]}, "(+1/0)": {"r²SCAN's_level_as_percent_of_HSE06's_gap": 49, "G₀W₀'s_level_above_its_valence_band_eV": 4.34, "as_percent_of_its_gap": 50, "steps": [{"from_charge": 1, "to_charge": 0, "G₀W₀'s_level_with_the_atoms_held_eV": 8.07, "doubt": "Relaxed from its copy nearest the initial structure, the final state lies 0.13 eV lower in this supercell, so the relaxation energy is unsure by at least that difference.", "change_in_a_larger_supercell_eV": 0.32}]}, "(0/−1)": {"r²SCAN's_level_as_percent_of_HSE06's_gap": 53, "G₀W₀'s_level_above_its_valence_band_eV": 4.17, "as_percent_of_its_gap": 48, "steps": [{"from_charge": -1, "to_charge": 0, "G₀W₀'s_level_with_the_atoms_held_eV": 2.47, "r²SCAN's_relaxation_energy_in_the_first_supercell_eV": 1.52, "further_fall_to_the_orientation_as_found_eV": -0.13, "note": "That relaxation is to the final state as relaxed again from its copy nearest the initial structure. The further fall is probably an artefact of this supercell and its k-point. It enters the level as a relaxation does, since the larger supercell's change counts from the orientation as found.", "change_in_a_larger_supercell_eV": 0.31}]}}}}, "HSE06": {"method": {"name": "HSE06 supercell at one k-point, with the atoms relaxed from where r²SCAN left them after a search in PBEsol, and also from where the other hybrid did, and corrected for its size, with r²SCAN's changes of energy in a larger supercell of 182 atoms", "program": "Our DFT code, after the semilocal runs in VASP 6.6.1, with our own scripts for the search, the relaxations and the size correction", "known_error": "As it's run here, against 9 measured levels of interstitials (all in Si or Ge), this method was 0.13 eV off on average, or 12% of the gap (28% at worst), where guessing mid-gap is 26% off. Any that it didn't find in the gap (2) count as at its edge. That missed our pass mark, since it lacked over a fifth of the levels. It gave no value for 1 more. The tests of the method as it's run here weren't blind: the calculation, and our rules for which values count, were refined after results on those cases had been seen, though nothing was fitted to them."}, "values": {"host_band_gap_eV": 7.18, "stable_charges": [3, 1, -1], "further_charges_may_be_stable": true, "transition_levels": [{"charges": "+3/+1", "above_valence_band_eV": 0.46, "below_conduction_band_eV": 6.72}, {"charges": "+1/-1", "above_valence_band_eV": 3.59, "below_conduction_band_eV": 3.59}]}}, "DD-RSH-CAM": {"method": {"name": "DD-RSH-CAM supercell at one k-point, with the atoms relaxed from where r²SCAN left them after a search in PBEsol, and corrected for its size, with r²SCAN's changes of energy in a larger supercell of 182 atoms", "program": "Our DFT code, after the semilocal runs in VASP 6.6.1, with our own scripts for the search, the relaxations and the size correction", "known_error": "As it's run here, against 9 measured levels of interstitials (all in Si or Ge), this method was 0.23 eV off on average, or 20% of the gap (54% at worst), and mostly too high, where guessing mid-gap is 26% off. Any that it didn't find in the gap (2) count as at its edge. That missed our pass mark, since it lacked over a fifth of the levels. It gave no value for 1 more. The tests of the method as it's run here weren't blind: the calculation, and our rules for which values count, were refined after results on those cases had been seen, though nothing was fitted to them."}, "values": {"host_band_gap_eV": 9.23, "stable_charges": [3, 1, 0, -1], "further_charges_may_be_stable": true, "transition_levels": [{"charges": "+3/+1", "above_valence_band_eV": 1.83, "below_conduction_band_eV": 7.4}, {"charges": "+1/0", "above_valence_band_eV": 4.76, "below_conduction_band_eV": 4.47}, {"charges": "0/-1", "above_valence_band_eV": 5.07, "below_conduction_band_eV": 4.17}], "capture_of_a_carrier": {"charge_before": -1, "captures": "hole", "zero_phonon_line_eV": 5.07, "relaxation_energy_eV": 2.15, "mean_phonon_energy_meV": 66, "huang_rhys_factor": 32.6, "classical_barrier_to_nonradiative_capture_eV": 1.0, "emission_peak_if_radiative_eV": 2.92, "emission_width_at_300_K_eV": 0.96}}}}, "formation_energy_from_the_elements_in_mid_gap": {"about": "The guest comes from its element at 0 K, and any atom that it replaces returns to its own, so no compound limits their chemical potentials. The Fermi level is in the middle of HSE06's gap, and each method has its own lowest charge there. The elements have r²SCAN's structures and magnetic orders in each method, but for weak moments and moves worth under 0.05 eV, and any change that r²SCAN found in a larger supercell is added in each. Unless it's noted otherwise, the r²SCAN and rev-vdW-DF2 values are VASP's, shifted by our DFT code's difference from it on single points in r²SCAN. The HSE06 value comes from the same code and supercells as its levels, with no dispersion forces. The rev-vdW-DF2 value comes from single points in VASP on r²SCAN's structures and spins, at each charge within 0.5 eV of the lowest in r²SCAN. HSE06's and rev-vdW-DF2's formation energies haven't been checked against measurements. The charge in mid-gap is 0 in r²SCAN, +1 in HSE06, +1 in rev-vdW-DF2.", "r²SCAN": {"program": "VASP, shifted towards our DFT code", "charge": 0, "energy_eV": 6.32}, "HSE06": {"program": "our DFT code", "charge": 1, "energy_eV": 6.6, "by_charge_with_fermi_level_at_valence_band_top_eV": {"+3": 2.08, "+1": 3.0, "−1": 10.19}}, "rev-vdW-DF2": {"program": "VASP, shifted towards our DFT code", "charge": 1, "energy_eV": 6.17}, "agreement": {"on_the_sign": "they agree", "spread_eV": 0.43, "spread_as_percent_of_the_mean_size": 7}}, "explaining_quantities": {"about": "These are for the first supercell, and the charges that came out stable, except those whose energy is only an estimate. Each functional relaxes from the last one's structure, and stops once it's predicted to gain under 8 meV more (16 in r²SCAN, after its first step), so distances may be a few hundredths of an Å off its own minimum, or still the last one's. One k-point can split bonds that should be equal, by as much as 6% for a soft centre in a narrow gap, and so a splitting of that size doesn't show a real distortion. A guest's move off its site may be false too. Orbitals are Kohn–Sham ones at the supercell's one k-point, which misses the band edges, and count from that functional's own valence-band top with no correction for the cell's charge, so they aren't transition levels. The nearest atoms needn't all be bonded.", "host_band_edges_on_r²SCAN's_structure_with_the_mean_potentials_aligned": {"r²SCAN": {"valence_band_top_eV": 0.0, "conduction_band_bottom_eV": 6.2}, "HSE06": {"valence_band_top_eV": -0.86, "conduction_band_bottom_eV": 6.32}}, "host_static_permittivity_in_r²SCAN_principal_values": [8.0, 8.0, 8.0], "r²SCAN": {"moments_and_shares": "within VASP's atomic spheres", "by_charge": {"+3": {"is_settled": false, "nearest_atoms_Å": {"O": [1.6, 1.96, 2.58], "Mg": [2.28]}, "largest_move_of_a_host_atom_Å": 1.47, "the_cell's_moment_μB": 2, "moment_on_the_guest_μB": 0.41, "highest_filled_orbital": {"eV": -0.08, "percent_on_the_guest": 0}, "lowest_empty_orbital": {"eV": 0.25, "percent_on_the_guest": 20}}, "+2": {"nearest_atoms_Å": {"O": [1.62, 1.99], "Mg": [2.3], "Al": [2.63]}, "largest_move_of_a_host_atom_Å": 1.39, "the_cell's_moment_μB": 1, "moment_on_the_guest_μB": 0.24, "highest_filled_orbital": {"eV": 0.15, "percent_on_the_guest": 19}, "lowest_empty_orbital": {"eV": 0.65, "percent_on_the_guest": 28}}, "+1": {"nearest_atoms_Å": {"O": [1.63, 2.14], "Mg": [2.27], "Al": [2.45]}, "largest_move_of_a_host_atom_Å": 1.24, "the_cell's_moment_μB": 0, "highest_filled_orbital": {"eV": 0.44, "percent_on_the_guest": 21}, "lowest_empty_orbital": {"eV": 5.57, "percent_on_the_guest": 44}}, "0": {"nearest_atoms_Å": {"Al": [2.29, 2.35, 2.42], "Mg": [2.34], "O": [2.62, 2.77, 2.84, 2.85]}, "largest_move_of_a_host_atom_Å": 2.24, "the_cell's_moment_μB": 1, "moment_on_the_guest_μB": 0.0, "highest_filled_orbital": {"eV": 1.58, "percent_on_the_guest": 1}, "lowest_empty_orbital": {"eV": 3.66, "percent_on_the_guest": 0}}, "-1": {"nearest_atoms_Å": {"Al": [2.3, 2.39, 2.56], "Mg": [2.33], "O": [2.61, 2.74, 2.83, 2.86, 2.86, 2.87]}, "largest_move_of_a_host_atom_Å": 2.24, "the_cell's_moment_μB": 0, "highest_filled_orbital": {"eV": 2.03, "percent_on_the_guest": 0}, "lowest_empty_orbital": {"eV": 7.04, "percent_on_the_guest": 1}}}}, "HSE06": {"moments_and_shares": "Hirshfeld's and Voronoi's, in our DFT code", "by_charge": {"+3": {"nearest_atoms_Å": {"O": [1.54, 1.6, 2.28], "Mg": [2.3]}, "largest_move_of_a_host_atom_Å": 1.48, "the_cell's_moment_μB": 0, "highest_filled_orbital": {"eV": 0.21, "percent_on_the_guest": 13}, "lowest_empty_orbital": {"eV": 4.91, "percent_on_the_guest": 43}}, "+1": {"nearest_atoms_Å": {"O": [1.61, 2.14], "Mg": [2.29], "Al": [2.44]}, "largest_move_of_a_host_atom_Å": 1.24, "the_cell's_moment_μB": 0, "highest_filled_orbital": {"eV": 0.49, "percent_on_the_guest": 22}, "lowest_empty_orbital": {"eV": 7.05, "percent_on_the_guest": 42}}, "-1": {"nearest_atoms_Å": {"Al": [2.3, 2.39, 2.56], "Mg": [2.33], "O": [2.61, 2.74, 2.84, 2.87, 2.87, 2.87, 2.87]}, "largest_move_of_a_host_atom_Å": 2.24, "the_cell's_moment_μB": 0, "highest_filled_orbital": {"eV": 1.94, "percent_on_the_guest": 0}, "lowest_empty_orbital": {"eV": 8.03, "percent_on_the_guest": 1}}}}, "DD-RSH-CAM": {"moments_and_shares": "Hirshfeld's and Voronoi's, in our DFT code", "by_charge": {"+3": {"nearest_atoms_Å": {"O": [1.51, 1.56, 2.31], "Mg": [2.3]}, "largest_move_of_a_host_atom_Å": 1.47, "the_cell's_moment_μB": 0, "highest_filled_orbital": {"eV": 0.29, "percent_on_the_guest": 18}, "lowest_empty_orbital": {"eV": 7.94, "percent_on_the_guest": 42}}, "+1": {"nearest_atoms_Å": {"O": [1.58, 2.21], "Mg": [2.28], "Al": [2.44]}, "largest_move_of_a_host_atom_Å": 1.21, "the_cell's_moment_μB": 0, "highest_filled_orbital": {"eV": 0.49, "percent_on_the_guest": 24}, "lowest_empty_orbital": {"eV": 9.48, "percent_on_the_guest": 38}}, "0": {"nearest_atoms_Å": {"Al": [2.3, 2.36, 2.4], "Mg": [2.32], "O": [2.62, 2.78, 2.84, 2.85, 2.87]}, "largest_move_of_a_host_atom_Å": 2.22, "the_cell's_moment_μB": 1, "moment_on_the_guest_μB": 0.0, "highest_filled_orbital": {"eV": 1.11, "percent_on_the_guest": 3}, "lowest_empty_orbital": {"eV": 8.09, "percent_on_the_guest": 1}}, "-1": {"nearest_atoms_Å": {"Al": [2.3, 2.41, 2.57], "Mg": [2.32], "O": [2.61, 2.75, 2.84, 2.86, 2.86]}, "largest_move_of_a_host_atom_Å": 2.23, "the_cell's_moment_μB": 0, "highest_filled_orbital": {"eV": 1.85, "percent_on_the_guest": 1}, "lowest_empty_orbital": {"eV": 10.15, "percent_on_the_guest": 1}}}}}, "structure": {"host": {"relaxed_in": "r²SCAN", "relaxed_by": "our DFT code", "origin_choice": 2, "cell": {"a": 8.085}, "sites": [["Mg", "8a", 0.125, 0.125, 0.125], ["Al", "16d", 0.5, 0.5, 0.5], ["O", "32e", 0.2636, 0.2636, 0.2636]], "starting_structure": "a measured one from the Crystallography Open Database"}, "defect_in_r²SCAN": {"supercell_vectors_Å": [[-8.085, -4.042, 4.042], [-4.042, 4.042, 8.085], [-4.042, 8.085, -4.042]], "the_16_nearest_atoms_from_the_guest_by_charge_Å": {"+3, not settled": [["O", 0.1, 1.14, -1.12], ["O", -0.24, -1.35, 1.39], ["Mg", 1.79, -0.97, 1.03], ["O", 2.01, -1.32, -0.92], ["O", -2.33, -1.05, -0.68], ["O", 2.04, 0.96, 1.39], ["O", -2.32, 0.72, 1.09], ["Al", -2.42, 0.88, -0.82], ["Al", -2.29, -1.22, 1.26], ["Mg", -1.12, -2.16, -1.78], ["Al", -0.07, 2.96, -0.77], ["Mg", -1.16, 1.83, 2.22], ["Al", -0.12, 0.88, -2.98], ["O", -0.03, -1.04, -2.94], ["O", 0.01, 2.94, 1.13], ["O", -0.02, -3.32, -0.64]], "+2": [["O", 0.22, 1.14, -1.13], ["O", -0.2, -1.39, 1.42], ["Mg", 1.83, -0.96, 1.01], ["Al", -2.37, 0.83, -0.78], ["O", -2.31, -1.1, -0.65], ["O", -2.31, 0.68, 1.13], ["O", 2.1, -1.35, -0.89], ["O", 2.13, 0.93, 1.41], ["Al", -2.24, -1.26, 1.29], ["Mg", -1.05, -2.18, -1.73], ["Al", 0.0, 2.93, -0.75], ["Mg", -1.09, 1.78, 2.23], ["Al", -0.04, 0.83, -2.95], ["O", 0.04, -1.07, -2.91], ["O", 0.08, 2.91, 1.15], ["O", -1.93, 0.9, -2.6]], "+1": [["O", -0.49, -1.1, 1.1], ["O", 0.21, 1.5, -1.51], ["Mg", -1.76, 1.01, -1.04], ["Al", 2.27, -0.67, 0.64], ["O", 2.3, 1.25, 0.54], ["O", 2.3, -0.55, -1.26], ["O", -2.17, 1.47, 0.82], ["O", -2.19, -0.84, -1.5], ["Al", -0.08, -2.83, 0.68], ["Al", 2.19, 1.38, -1.38], ["Al", -0.04, -0.74, 2.85], ["Mg", 1.0, 2.26, 1.63], ["Mg", 1.03, -1.66, -2.28], ["O", -0.11, 1.17, 2.83], ["O", -0.14, -2.82, -1.23], ["O", 1.84, -0.78, 2.49]], "0": [["Al", 0.18, 2.28, -0.16], ["Mg", -1.38, -1.36, 1.31], ["Al", 0.1, 0.03, -2.34], ["Al", 2.41, 0.05, -0.2], ["O", 1.78, -0.36, -1.89], ["O", -1.87, 0.38, 2.02], ["O", -1.89, -2.07, -0.42], ["O", 2.04, 1.97, -0.28], ["O", 0.31, -2.04, 1.98], ["O", 0.32, 1.94, -2.09], ["O", -1.71, 2.31, -0.08], ["O", 0.1, 2.32, 1.72], ["O", 2.36, 0.0, 1.73], ["O", -1.75, 0.02, -2.38], ["O", -0.03, -1.87, -2.41], ["O", 2.41, -1.88, 0.02]], "-1": [["Al", 2.28, -0.22, 0.18], ["Mg", -1.37, 1.38, -1.29], ["Al", -0.11, -0.1, 2.39], ["Al", 0.0, -2.53, 0.42], ["O", -0.73, -1.65, 1.89], ["O", 0.4, 1.84, -1.99], ["O", 1.84, -0.37, 2.12], ["O", 2.33, 1.67, 0.11], ["O", 2.0, -2.03, 0.26], ["O", -2.09, 1.9, 0.47], ["O", -2.07, -0.33, -1.97], ["O", 2.35, -0.11, -1.71], ["O", -0.05, -2.42, -1.67], ["O", -0.07, 1.74, 2.44], ["Mg", 1.04, -1.17, -2.68], ["Mg", 1.08, 2.7, 1.18]]}}}, "notes": {"on all the methods": ["Charges from +3 to −1 were calculated, in a supercell of 84 atoms whose images lie 9.9 Å apart. There, at one mean-value k-point, away from Γ, VASP relaxed 90 defect structures with PBEsol, and then, with r²SCAN, the best at each charge that the defect held. A relaxation stops, often at its first step in the second functional, once it is predicted to gain under 4 meV more in the first or 8 meV in the second (16 after its first step), and that gain is counted. One that runs out of steps may have up to 50 meV left. The size correction (after Kumagai and Oba) uses a static permittivity of 8.0. Of the structures in PBEsol, 60 began from random places, at charges of +3, +2, +1, 0 and −1, and two of these came to no usable end. Where PBEsol left other forms near the best there, the lowest few were relaxed in r²SCAN too. Last, four in PBEsol began from the best structure of a nearby charge. That stage, with its finds carried to nearby charges, lowered the first supercell's own state by 0.09 eV at +1, 1.25 eV at 0 and 1.48 eV at −1. Since the first supercell's size can decide between close structures, one more of them, at a charge of +1, was relaxed in r²SCAN in a larger one too. No clearly lower state came of that.", "Only its likeliest places and some random ones were calculated, so a lower one may have been missed.", "A guest that takes a host atom's site, and leaves that atom between the others, can count as this defect too, but the search often misses such forms. The values aren't compared with those of the two as separate defects, which may cost less.", "At a charge of −1 the larger supercell changed the energy by far more than is usual, so the two cells may have relaxed to different structures, and the energies and levels there are less sure.", "Only the nearest neighbours are listed, so longer bonds may be left out.", "Every value leaves out spin–orbit coupling, which in r²SCAN hardly changes the host's gap.", "The host was relaxed with its symmetry kept. On a coarser k-mesh that both codes took, VASP's gap with the supercell's PAW files differs from our DFT code's in HSE06 by −0.018 eV (−0.3%), and in DD-RSH-CAM by −0.079 eV (−0.9%). The conduction-band bottom is set by our DFT code's gap, so depths below it from VASP's cells would change by as much against VASP's own.", "DD-RSH-CAM's share of exact exchange comes from the electronic permittivity in r²SCAN, and wasn't made self-consistent. Fitted to the screening in the random-phase approximation on r²SCAN's bands, its inverse range is 1.50 Å⁻¹.", "The search can still miss a lower structure. In 91 settled defects of a random sample, twelve further random starting structures at each charge that they held lowered the least energy at some Fermi level by over 0.1 eV in 11, in r²SCAN's first supercell. The median of those falls was 0.4 eV (17% of the gap), and the largest 1.9 eV. Counting unstable charges too, 27 of 424 states fell by over 0.1 eV. This record's values include no such further random structures.", "At a charge of +1, the stage with random starts replaced the search's earlier state, for a gain of under 0.5 eV. That earlier state may not have gone on to any larger supercell or hybrid, where it could be the lower. ", "To scale any error here, 0.1 eV is 1.4% of this crystal's gap in HSE06. The tests and other runs of ours that the methods' notes cite mostly used earlier builds of the programs."], "on r²SCAN": ["Aligned by the mean electrostatic potential, HSE06's valence-band top lies 0.86 eV below r²SCAN's, and its conduction-band bottom 0.11 eV above r²SCAN's, whose gap is 6.20 eV with the supercell's settings. Unless it is said below, a deep level stays put while those edges move, so its depth changes by that edge's shift.", "With r²SCAN, VASP also relaxed the states that are stable or nearly so in a larger supercell, of 182 atoms whose images lie 12.8 Å apart, and corrected them likewise. That changed their energies by −0.14 eV at +3, −0.08 eV at +2, −0.05 eV at +1, +0.28 eV at 0 and +0.59 eV at −1. The results include those changes, while the structures are the first cell's. Any other charge takes the change of the nearest one that was repeated. Counting from the valence-band top, the first cell alone gave (+3/+2) at 0.08 eV; (+2/+1) at 0.77 eV; (+1/0) at 3.17 eV; (0/−1) at 3.49 eV. A still larger cell might move (+1/0), (0/−1) and the formation energy by up to as much again, either way.", "At a charge of −1, it has 3 Al at 2.30 to 2.56 Å, 1 Mg at 2.33 Å and 2 O at 2.61 to 2.74 Å, and one O atom has moved 2.2 Å away from it. At a charge of 0, with one unpaired electron and 79% of the atoms' spin on two O, it has 3 Al at 2.29 to 2.42 Å, 1 Mg at 2.34 Å and 2 O at 2.62 to 2.77 Å, and one O atom has moved 2.2 Å away from it. At a charge of +1, it has 1 O at 1.63 Å, and one Mg atom has moved 1.2 Å away from it. At a charge of +2, with one unpaired electron and 57% of the atoms' spin on one Cl and two O, it has 1 O at 1.62 Å, and one Mg atom has moved 1.4 Å away from it. At a charge of +3, with two unpaired electrons and 64% of the atoms' spin on one Cl and three O, it has 2 O at 1.60 to 1.96 Å, and one Mg atom has moved 1.5 Å away from it.", "From its element at 0 K, whatever else that would form, it costs 1.20 eV less.", "At a charge of −1 the defect can capture a hole from the valence-band top, which frees 3.80 eV. The atoms then move, by 2.8 amu^½ Å in mass-weighted distance, and give 1.57 eV to phonons, so the emission peaks at 2.23 eV. That relaxation includes its change of +0.05 eV from the first supercell to the larger one in r²SCAN, since that cell changed the two charges' energies unequally. Of the first supercell's 1.52 eV, 0.39 eV is the correction for the cell's size, mostly for the ions' polarisation beyond it. The motion and its forces are only those within the cell. By the forces that set off that motion, the phonons' mean energy is 61 meV, and so the Huang–Rhys factor is 26. That makes the band 0.73 eV wide at half its height in the cold, and 0.80 eV at 300 K. The two states' parabolas cross 0.79 eV up, which is the classical barrier to capture without light. Any error in HSE06's gap passes into these energies. The two charges' structures weren't found in matching places and orientations, and copies that are alike in the crystal can differ in energy in this supercell at its one k-point. So the final state was relaxed again from its copy nearest the initial structure, and ended 0.13 eV lower. The forces lead towards that copy, so the relaxation and distance above are to it. Stiff modes rule the phonons' mean energy, so the Huang–Rhys factor is a lower bound. The hole is taken from its band's edge, though by this method it first traps itself in this crystal, by 0.67 eV, which would lower the zero-phonon line by as much. In our tests of an earlier version of this method in GaN, emission peaks were 0.15 to 0.9 eV too low, or 4 to 26% of its gap.", "The spin isn't settled, since in the first supercell, with no unpaired electrons the charge of +3 lies only about 0.03 eV higher than with two. That near the valence-band top, and at so high a charge, (+3/+2) may not lie in the gap at all, given the error of the correction for the cell's size. The search stops at a charge of +3, though the defect may have more electrons to lose. So a level may be missing, and the formation energy too high where the Fermi level is low.", "Cl₂ is taken as no richer than at 1000 K and 1 bar, and all else is at 0 K.", "The size correction reaches 2.6 eV in the first supercell, so the energy at a charge of +3 is less sure. The level (+3/+2) lies inside r²SCAN's own valence band, and would leave the gap if it moved with that edge to HSE06's. The level (+2/+1) lies inside r²SCAN's own valence band, and would leave the gap if it moved with that edge to HSE06's. By this method, the last hole at a charge of +3 and +2 is bound hardly more deeply, if at all, than one that traps itself in the perfect crystal, which gains 0.67 eV with its self-interaction avoided. So it may belong or pass to the host, and those charges may not be stable. HSE06 often makes so wide a gap too narrow, by a few tenths of an eV or, in the widest, by over 2 eV, so levels may lie further from one edge or both than is given, and one just inside the true gap may be missed. The edges' error also passes into the formation energies of charged states, and of those with a shallow or localised carrier.", "The chemical potentials rest on energies at 0 K in r²SCAN, by our DFT code, of the elements, the host and any competing phases, each relaxed within its symmetry and searched for lower magnetic states in small cells. Those phases were picked from lists of known and predicted crystals by earlier calculations and learned potentials' estimates, so one may have been missed. Unmeasured cells that seem to be only the host with a little of the guest weren't counted.", "Between the charges 0 and −1 this Cl's Bader charge changes by only 0.01 e, so the carriers that make that difference probably lie mostly on the host's atoms.", "At a charge of 0 and −1 it has in effect taken one O's site in the first supercell, so the atom without a site is the host's."], "on HSE06": ["Our DFT code then relaxed the perfect cell and seven of the defect's structures in HSE06, on the same lattice. The perfect cell's atoms hardly moved. The valence-band top and the gap of 7.18 eV are HSE06's by our DFT code for the crystal's own cell, whose atoms were relaxed likewise, but on a k-mesh and with its symmetry kept. That hardly changed the gap.", "At each structure's end our DFT code searched for a lower electronic state, with the net spin free. The atoms were held in that search, so it can miss a state that is lower only once they have moved. For the states that count it found none more than 0.03 eV lower.", "At a charge of +3 the defect was also relaxed from the structure and spin that it has in DD-RSH-CAM, which gave the state that counts, whose gain on relaxing is from there.", "With r²SCAN, VASP also relaxed the states that are stable or nearly so in a larger supercell, of 182 atoms whose images lie 12.8 Å apart, and corrected them likewise. That changed their energies by −0.14 eV at +3, −0.08 eV at +2, −0.05 eV at +1, +0.28 eV at 0 and +0.59 eV at −1. HSE06 wasn't run in that cell, and its energies at those charges are given the same changes. A still larger cell might move a level by up to as much again, either way. Any other charge takes the change of the nearest one that was repeated.", "As the Fermi level rises through the gap, the defect's charge goes from +3 to +1, then −1. (+3/+1) lies 0.46 eV above the valence-band top and 6.72 eV below the conduction-band bottom. It takes more than one electron at once, but there the charge +2 lies 0.08 eV higher, so near that a negative U isn't shown. (+1/−1) lies 3.59 eV above the valence-band top and 3.59 eV below the conduction-band bottom. It takes more than one electron at once, but there the charge 0 lies 0.00 eV higher, so near that a negative U isn't shown.", "Counting from the valence-band top, the study from r²SCAN's energies, in the same gap, has (+3/+2) at 0.14 eV; (+2/+1) at 0.81 eV; (+1/0) at 3.49 eV; (0/−1) at 3.80 eV.", "At a charge of −1, it has 3 Al at 2.30 to 2.56 Å, 1 Mg at 2.33 Å and 2 O at 2.61 to 2.74 Å, and one O atom has moved 2.2 Å away from it. At a charge of +1, it has 1 O at 1.61 Å, and one Mg atom has moved 1.2 Å away from it. At a charge of +3, it has 2 O at 1.54 to 1.60 Å, and one Mg atom has moved 1.5 Å away from it.", "The defect's own relaxation in HSE06 gained 0.08 eV at +3, 0.04 eV at +2, 0.01 eV at +1, 0.01 eV at 0 and 0.01 eV at −1.", "The following capture's numbers are only for information, and aren't settled, since one of its two states isn't counted as stable. At a charge of −1 the defect can capture a hole from the valence-band top, which frees 3.59 eV. The atoms then move, by 2.9 amu^½ Å in mass-weighted distance, and give 1.77 eV to phonons, so the emission peaks at 1.82 eV. That relaxation includes its change of +0.05 eV from the first supercell to the larger one in r²SCAN, since that cell changed the two charges' energies unequally. Of the first supercell's 1.72 eV, 0.39 eV is the correction for the cell's size, mostly for the ions' polarisation beyond it. The motion and its forces are only those within the cell. By the forces that set off that motion, the phonons' mean energy is 63 meV, and so the Huang–Rhys factor is 28. That makes the band 0.78 eV wide at half its height in the cold, and 0.86 eV at 300 K. The two states' parabolas cross 0.47 eV up, which is the classical barrier to capture without light. Any error in HSE06's gap passes into these energies. The two charges' structures weren't found in matching places and orientations, and copies that are alike in the crystal can differ in energy in this supercell at its one k-point. So the final state was relaxed again from its copy nearest the initial structure, and ended 0.12 eV lower. The forces lead towards that copy, so the relaxation and distance above are to it. This capture is at the level (0/−1), 3.59 eV above the valence-band top and 3.59 eV below the conduction-band bottom. That isn't among the levels above, since the state at a charge of 0 misses being stable by 0.00 eV where it comes nearest. In that state, with one unpaired electron and 80% of the atoms' spin on two O, it has 3 Al at 2.30 to 2.41 Å, 1 Mg at 2.34 Å and 2 O at 2.63 to 2.77 Å, and one O atom has moved 2.2 Å away from it.", "The search stops at a charge of +3, though the defect may have more electrons to lose. So a level may be missing where the Fermi level is low.", "In the study in r²SCAN, the last hole at a charge of +3 is bound hardly more deeply, if at all, than one that traps itself in the perfect crystal, which gains 0.67 eV with its self-interaction avoided. So it may belong or pass to the host, and that charge may not be stable. HSE06 often makes so wide a gap too narrow, by a few tenths of an eV or, in the widest, by over 2 eV, so levels may lie further from one edge or both than is given, and one just inside the true gap may be missed.", "At a charge of −1 it has in effect taken one O's site in the first supercell, so the atom without a site is the host's."], "on DD-RSH-CAM": ["Our DFT code then relaxed the perfect cell and six of the defect's structures in DD-RSH-CAM, on the same lattice. The perfect cell's atoms moved by up to 0.01 Å, which gained 0.05 eV, and the defect's structures were given the same moves beforehand. The valence-band top and the gap of 9.24 eV are DD-RSH-CAM's by our DFT code for the crystal's own cell, whose atoms were relaxed likewise, but on a k-mesh and with its symmetry kept. That narrowed the gap by 0.02 eV. DD-RSH-CAM's share of exact exchange falls from 100% at short range to 34% at long range, which is the inverse of the crystal's electronic permittivity, and is half way between at 0.3 Å.", "At each structure's end our DFT code searched for a lower electronic state, with the net spin free. The atoms were held in that search, so it can miss a state that is lower only once they have moved. For the states that count it found none more than 0.03 eV lower.", "With r²SCAN, VASP also relaxed the states that are stable or nearly so in a larger supercell, of 182 atoms whose images lie 12.8 Å apart, and corrected them likewise. That changed their energies by −0.14 eV at +3, −0.08 eV at +2, −0.05 eV at +1, +0.28 eV at 0 and +0.59 eV at −1. DD-RSH-CAM wasn't run in that cell, and its energies at those charges are given the same changes. A still larger cell might move a level by up to as much again, either way. Any other charge takes the change of the nearest one that was repeated.", "As the Fermi level rises through the gap, the defect's charge goes from +3 to +1, then 0, then −1. (+3/+1) lies 1.83 eV above the valence-band top and 7.40 eV below the conduction-band bottom. It takes more than one electron at once (negative U), and there the charge +2 lies 0.45 eV higher. (+1/0) lies 4.76 eV above the valence-band top and 4.47 eV below the conduction-band bottom. (0/−1) lies 5.07 eV above the valence-band top and 4.17 eV below the conduction-band bottom.", "Counting from the valence-band top, the study from r²SCAN's energies, in HSE06's gap of 7.2 eV, has (+3/+2) at 0.14 eV; (+2/+1) at 0.81 eV; (+1/0) at 3.49 eV; (0/−1) at 3.80 eV. That puts (+3/+2) 7.04 eV, (+2/+1) 6.37 eV, (+1/0) 3.69 eV and (0/−1) 3.38 eV below HSE06's conduction-band bottom.", "At a charge of −1, it has 3 Al at 2.30 to 2.57 Å, 1 Mg at 2.32 Å and 2 O at 2.61 to 2.75 Å, and one O atom has moved 2.2 Å away from it. At a charge of 0, with one unpaired electron and 63% of the atoms' spin on one O, it has 3 Al at 2.30 to 2.40 Å, 1 Mg at 2.32 Å and 2 O at 2.62 to 2.78 Å, and one O atom has moved 2.2 Å away from it. At a charge of +1, it has 1 O at 1.58 Å, and one Mg atom has moved 1.2 Å away from it. At a charge of +3, it has 2 O at 1.51 to 1.56 Å, and one Mg atom has moved 1.5 Å away from it.", "The defect's own relaxation in DD-RSH-CAM gained 2.36 eV at +3, 0.19 eV at +2, 0.07 eV at +1, 0.06 eV at 0 and 0.04 eV at −1.", "At a charge of −1 the defect can capture a hole from the valence-band top, which frees 5.07 eV. The atoms then move, by 3.2 amu^½ Å in mass-weighted distance, and give 2.15 eV to phonons, so the emission peaks at 2.92 eV. That relaxation includes its change of +0.05 eV from the first supercell to the larger one in r²SCAN, since that cell changed the two charges' energies unequally. Of the first supercell's 2.10 eV, 0.40 eV is the correction for the cell's size, mostly for the ions' polarisation beyond it. The motion and its forces are only those within the cell. By the forces that set off that motion, the phonons' mean energy is 66 meV, and so the Huang–Rhys factor is 33. That makes the band 0.89 eV wide at half its height in the cold, and 0.96 eV at 300 K. The two states' parabolas cross 1.00 eV up, which is the classical barrier to capture without light. Any error in DD-RSH-CAM's gap passes into these energies. The two charges' structures weren't found in matching places and orientations, and copies that are alike in the crystal can differ in energy in this supercell at its one k-point. So the final state was relaxed again from its copy nearest the initial structure, and ended 0.10 eV lower. The forces lead towards that copy, so the relaxation and distance above are to it. Stiff modes rule the phonons' mean energy, so the Huang–Rhys factor is a lower bound. This hybrid's light, as it's calculated here, wasn't checked against measurement.", "The search stops at a charge of +3, though the defect may have more electrons to lose. So a level may be missing where the Fermi level is low.", "In the study in r²SCAN, the last hole at a charge of +3 is bound hardly more deeply, if at all, than one that traps itself in the perfect crystal, which gains 0.67 eV with its self-interaction avoided. So it may belong or pass to the host, and that charge may not be stable. In our tests on oxides of Zn, Cd or main-group metals, DD-RSH-CAM's gap was usually wider than the measured one, in nine of them by 0.7 eV on average. So this gap may be too wide, and levels may lie nearer one edge or both than is given.", "The search can miss holes that are trapped on separate anions, and the hybrid was given a further start for them only where its notes say so, on one choice of atoms. So a state with several holes may lie lower than any here, by some tenths of an eV or more, which would move or add levels on the valence band's side.", "At a charge of 0 and −1 it has in effect taken one O's site in the first supercell, so the atom without a site is the host's."]}, "run_times": ["HSE06 single point, with a search for lower states, in our DFT code, 2 runs (84 to 85 atoms): 163 to 229 s each on 8 vCPUs (AMD EPYC).", "HSE06 relaxation, with a search for lower states, in our DFT code, 9 runs (84 to 85 atoms): 75 to 1,603 s each on 8 vCPUs (AMD EPYC, Intel Xeon).", "HSE06 band edges of the host in our DFT code (14 atoms): 12 s on 16 vCPUs (AMD EPYC).", "HSE06 relaxation of the host's own cell in our DFT code (14 atoms): 20 s on 8 vCPUs (AMD EPYC).", "HSE06 band edges of the host in our DFT code (14 atoms): 80 s on 8 vCPUs (Intel Xeon).", "DD-RSH-CAM single point, with a search for lower states, in our DFT code, 2 runs (84 to 85 atoms): 335 to 413 s each on 8 vCPUs (AMD EPYC).", "DD-RSH-CAM relaxation, with a search for lower states, in our DFT code, 8 runs (84 to 85 atoms): 305 to 2,817 s each on 8 vCPUs (AMD EPYC, Intel Xeon).", "DD-RSH-CAM band edges of the host in our DFT code (14 atoms): 18 s on 16 vCPUs (AMD EPYC).", "DD-RSH-CAM relaxation of the host's own cell in our DFT code (14 atoms): 108 s on 8 vCPUs (Intel Xeon).", "DD-RSH-CAM band edges of the host in our DFT code (14 atoms): 52 s on 8 vCPUs (AMD EPYC).", "HSE06 single point of a reference in our DFT code (2 atoms): 6 s on 8 vCPUs (AMD EPYC).", "r²SCAN single point, with a search for lower states, in our DFT code, 6 runs (84 to 85 atoms): 34 to 219 s each on 8 vCPUs (AMD EPYC).", "r²SCAN single point of a reference in our DFT code (2 atoms): 4 s on 8 vCPUs (AMD EPYC).", "G₀W₀ of the host in our DFT code (14 atoms): 7 s on 16 vCPUs (AMD EPYC).", "G₀W₀ of a doped supercell in our DFT code, 2 runs (85 atoms): 69 to 71 s each on 16 vCPUs (AMD EPYC)."]}